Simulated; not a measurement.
{"material": "amorphous Si₀.₉Mg₀.₁O₁.₁₆N₀.₅ on GaN", "family": "amorphous insulators on GaN and silicon carbide", "design": {"channel": "GaN", "host": "Si", "guest": "Mg", "share": 0.1, "nitrogen": 0.3}, "what": "one periodic stack of amorphous Si₀.₉Mg₀.₁O₁.₁₆N₀.₅ and GaN(0001), with two interfaces", "formula": "Ga120Mg5H18N146O63Si44", "method": "Quenched from the melt with the learned potential PET-MAD, and partly relaxed in r²SCAN with the channel's inner planes held. The barriers use this stack's line-up, HSE06 edges for the channel, and dielectric-dependent PBE0 edges for the vibrating glass. The channel is two mirrored halves, whose backs are capped with hydrogen and face each other across a gap.", "check_against_measurements": {"summary": "Barriers for holes were compared with 18 photoemission values from three groups, mostly of simple oxides on GaN. A change of insulator within one group's values was 0.63 eV off, against 1.03 eV for predicting no change, but among the metal oxides alone it was hardly better than predicting no change. Barriers for electrons failed the same check (1.6 eV off, no better than no change), and oxynitrides, the interface's own dipole and the other properties are unchecked.", "properties": {"barrier for holes": {"bar": "missed, with an error in a change of 0.63 eV, where 0.5 was allowed and predicting no change gives 1.03", "least_change_taken_as_resolved": "0.65 eV"}}, "failed": {"barrier for electrons": "an error in a change of 1.63 eV, against a bar of 0.50 and 1.60 for predicting no change"}}, "known_limit": "Against 12 measured cases on GaN and SiC, ten of this method's conduction edges were within about 0.8 eV, as often high as low. MgO's was about 3 eV too low, and that of an oxide of Al and Ti 1.5 eV too high. So a change in the barrier for electrons between insulators was no better than predicting none.", "caveats": ["By our own rule, a cell is partly crystallised if its cations' strongest Bragg peak is over half a perfect crystal's. Glassy ones have 0.15 to 0.4 of it, and some lie between.", "The hybrid's gaps of these glasses can miss those of real films by about 2 eV either way. Silica's is 9.9 eV against a measured 8.9 (Afanas'ev and Stesmans, 2000), and MgO's barriers on GaN are 2.3 eV for holes and 0.1 for electrons, against a measured 1.2 and 2.8 (Supardan and colleagues, 2019)."], "against_photoemission": "This very pair wasn't compared. In the check's SiO₂ on GaN, the barrier for holes is within 0.1 eV of the median of 2 series of measurements (whose values span 1.2 eV). Nitrogen moves the valence edge, and this design may miss by another amount.", "quench_ps": 13.8, "partly_crystallised": false, "strongest_bragg_peak_of_the_cations": 0.23, "barriers_ev": {"electrons": 4.119, "holes": -0.63}, "r2scan_gap_at_one_k_point_ev": 0.049, "largest_force_left_ev_angstrom": 0.049, "structure_from_learned_potential": {"lattice_angstrom": [[9.567, 5.524, 0.0], [-9.567, 5.524, 0.0], [0.0, 0.0, 47.686]], "sites_fractional": [["Ga", 0.9994, 0.5025, 0.5928], ["Ga", 0.173, 0.8388, 0.5896], ["Ga", 0.0038, 0.9987, 0.5866], ["Ga", 0.1719, 0.3254, 0.586], ["Ga", 0.3273, 0.6529, 0.5897], ["Ga", 0.3361, 0.1612, 0.5868], ["Ga", 0.5029, 0.4999, 0.5869], ["Ga", 0.664, 0.8273, 0.5854], ["Ga", 0.4944, 0.9894, 0.5848], ["Ga", 0.6659, 0.3291, 0.5823], ["Ga", 0.8392, 0.6707, 0.5893], ["Ga", 0.8335, 0.1593, 0.5888], ["N", 0.1683, 0.6655, 0.5763], ["N", 0.3348, 0.9967, 0.5728], ["N", 0.1711, 0.1616, 0.5728], ["N", 0.3347, 0.4949, 0.5738], ["N", 0.4939, 0.8193, 0.5736], ["N", 0.5017, 0.3328, 0.5747], ["N", 0.6718, 0.664, 0.5751], ["N", 0.8323, 0.9959, 0.5744], ["N", 0.6676, 0.1624, 0.5753], ["N", 0.8339, 0.4986, 0.5769], ["N", 0.0018, 0.831, 0.5745], ["N", 0.0019, 0.3319, 0.578], ["Ga", 0.1678, 0.6673, 0.5349], ["Ga", 0.3321, 0.9987, 0.5328], ["Ga", 0.1672, 0.166, 0.5327], ["Ga", 0.3335, 0.5004, 0.5332], ["Ga", 0.4982, 0.83, 0.5331], ["Ga", 0.4985, 0.3331, 0.5329], ["Ga", 0.6679, 0.6664, 0.5335], ["Ga", 0.8337, 0.9997, 0.5333], ["Ga", 0.667, 0.165, 0.533], ["Ga", 0.8359, 0.502, 0.5338], ["Ga", 0.0009, 0.8333, 0.5338], ["Ga", 0.0006, 0.3341, 0.5348], ["N", 0.0, 0.5, 0.5205], ["N", 0.1667, 0.8333, 0.5205], ["N", 0.0, 0.0, 0.5205], ["N", 0.1667, 0.3333, 0.5205], ["N", 0.3333, 0.6667, 0.5205], ["N", 0.3333, 0.1667, 0.5205], ["N", 0.5, 0.5, 0.5205], ["N", 0.6667, 0.8333, 0.5205], ["N", 0.5, 0.0, 0.5205], ["N", 0.6667, 0.3333, 0.5205], ["N", 0.8333, 0.6667, 0.5205], ["N", 0.8333, 0.1667, 0.5205], ["Ga", 0.0, 0.5, 0.4795], ["Ga", 0.1667, 0.8333, 0.4795], ["Ga", 0.0, 0.0, 0.4795], ["Ga", 0.1667, 0.3333, 0.4795], ["Ga", 0.3333, 0.6667, 0.4795], ["Ga", 0.3333, 0.1667, 0.4795], ["Ga", 0.5, 0.5, 0.4795], ["Ga", 0.6667, 0.8333, 0.4795], ["Ga", 0.5, 0.0, 0.4795], ["Ga", 0.6667, 0.3333, 0.4795], ["Ga", 0.8333, 0.6667, 0.4795], ["Ga", 0.8333, 0.1667, 0.4795], ["N", 0.1667, 0.6667, 0.466], ["N", 0.3333, 1.0, 0.466], ["N", 0.1667, 0.1667, 0.466], ["N", 0.3333, 0.5, 0.466], ["N", 0.5, 0.8333, 0.466], ["N", 0.5, 0.3333, 0.466], ["N", 0.6667, 0.6667, 0.466], ["N", 0.8333, 1.0, 0.466], ["N", 0.6667, 0.1667, 0.466], ["N", 0.8333, 0.5, 0.466], ["N", 0.0, 0.8333, 0.466], ["N", 1.0, 0.3333, 0.466], ["Ga", 0.1667, 0.6667, 0.425], ["Ga", 0.3333, 1.0, 0.425], ["Ga", 0.1667, 0.1667, 0.425], ["Ga", 0.3333, 0.5, 0.425], ["Ga", 0.5, 0.8333, 0.425], ["Ga", 0.5, 0.3333, 0.425], ["Ga", 0.6667, 0.6667, 0.425], ["Ga", 0.8333, 1.0, 0.425], ["Ga", 0.6667, 0.1667, 0.425], ["Ga", 0.8333, 0.5, 0.425], ["Ga", 0.0, 0.8333, 0.425], ["Ga", 1.0, 0.3333, 0.425], ["N", 0.0, 0.5, 0.4116], ["N", 0.1667, 0.8333, 0.4116], ["N", 0.0, 0.0, 0.4116], ["N", 0.1667, 0.3333, 0.4116], ["N", 0.3333, 0.6667, 0.4116], ["N", 0.3333, 0.1667, 0.4116], ["N", 0.5, 0.5, 0.4116], ["N", 0.6667, 0.8333, 0.4116], ["N", 0.5, 0.0, 0.4116], ["N", 0.6667, 0.3333, 0.4116], ["N", 0.8333, 0.6667, 0.4116], ["N", 0.8333, 0.1667, 0.4116], ["Ga", 0.0, 0.5, 0.3705], ["Ga", 0.1667, 0.8333, 0.3705], ["Ga", 0.0, 0.0, 0.3705], ["Ga", 0.1667, 0.3333, 0.3705], ["Ga", 0.3333, 0.6667, 0.3705], ["Ga", 0.3333, 0.1667, 0.3705], ["Ga", 0.5, 0.5, 0.3705], ["Ga", 0.6667, 0.8333, 0.3705], ["Ga", 0.5, 0.0, 0.3705], ["Ga", 0.6667, 0.3333, 0.3705], ["Ga", 0.8333, 0.6667, 0.3705], ["Ga", 0.8333, 0.1667, 0.3705], ["N", 0.1667, 0.6667, 0.3571], ["N", 0.3333, 1.0, 0.3571], ["N", 0.1667, 0.1667, 0.3571], ["N", 0.3333, 0.5, 0.3571], ["N", 0.5, 0.8333, 0.3571], ["N", 0.5, 0.3333, 0.3571], ["N", 0.6667, 0.6667, 0.3571], ["N", 0.8333, 1.0, 0.3571], ["N", 0.6667, 0.1667, 0.3571], ["N", 0.8333, 0.5, 0.3571], ["N", 0.0, 0.8333, 0.3571], ["N", 1.0, 0.3333, 0.3571], ["H", 0.3333, 1.0, 0.3357], ["H", 0.1667, 0.1667, 0.3357], ["H", 0.3333, 0.5, 0.3357], ["H", 0.5, 0.8333, 0.3357], ["H", 0.6667, 0.6667, 0.3357], ["H", 0.6667, 0.1667, 0.3357], ["H", 0.8333, 0.5, 0.3357], ["H", 0.0, 0.8333, 0.3357], ["H", 1.0, 0.3333, 0.3357], ["Ga", 0.0042, 0.5148, 0.0038], ["Ga", 0.1535, 0.8157, 0.0027], ["Ga", 0.995, 0.9937, 0.0001], ["Ga", 0.1623, 0.3322, 0.0042], ["Ga", 0.3369, 0.6684, 0.0009], ["Ga", 0.3283, 0.1612, 0.0002], ["Ga", 0.4978, 0.4939, 0.0033], ["Ga", 0.6621, 0.8236, 0.9965], ["Ga", 0.4907, 0.9947, 0.9962], ["Ga", 0.6797, 0.344, 0.9958], ["Ga", 0.8277, 0.6678, 0.0051], ["Ga", 0.828, 0.1627, 0.9982], ["N", 0.1759, 0.6667, 0.0172], ["N", 0.3226, 0.9922, 0.0124], ["N", 0.1638, 0.1658, 0.0128], ["N", 0.3298, 0.4966, 0.0135], ["N", 0.5049, 0.8373, 0.012], ["N", 0.5003, 0.3237, 0.0122], ["N", 0.6607, 0.665, 0.0156], ["N", 0.8284, 0.9949, 0.0117], ["N", 0.6613, 0.166, 0.01], ["N", 0.8316, 0.5012, 0.016], ["N", 0.9974, 0.8325, 0.0153], ["N", 0.9964, 0.3368, 0.0116], ["Ga", 0.1685, 0.6672, 0.0566], ["Ga", 0.333, 0.9989, 0.0541], ["Ga", 0.1667, 0.1656, 0.055], ["Ga", 0.3336, 0.501, 0.0553], ["Ga", 0.5021, 0.8352, 0.0535], ["Ga", 0.5014, 0.3314, 0.0539], ["Ga", 0.666, 0.6679, 0.0557], ["Ga", 0.8314, 0.9983, 0.0535], ["Ga", 0.665, 0.1668, 0.0526], ["Ga", 0.8317, 0.4989, 0.0559], ["Ga", 0.0003, 0.8337, 0.0557], ["Ga", 0.9982, 0.3332, 0.0547], ["N", 0.0, 0.5, 0.0679], ["N", 0.1667, 0.8333, 0.0679], ["N", 0.0, 0.0, 0.0679], ["N", 0.1667, 0.3333, 0.0679], ["N", 0.3333, 0.6667, 0.0679], ["N", 0.3333, 0.1667, 0.0679], ["N", 0.5, 0.5, 0.0679], ["N", 0.6667, 0.8333, 0.0679], ["N", 0.5, 0.0, 0.0679], ["N", 0.6667, 0.3333, 0.0679], ["N", 0.8333, 0.6667, 0.0679], ["N", 0.8333, 0.1667, 0.0679], ["Ga", 0.0, 0.5, 0.1089], ["Ga", 0.1667, 0.8333, 0.1089], ["Ga", 0.0, 0.0, 0.1089], ["Ga", 0.1667, 0.3333, 0.1089], ["Ga", 0.3333, 0.6667, 0.1089], ["Ga", 0.3333, 0.1667, 0.1089], ["Ga", 0.5, 0.5, 0.1089], ["Ga", 0.6667, 0.8333, 0.1089], ["Ga", 0.5, 0.0, 0.1089], ["Ga", 0.6667, 0.3333, 0.1089], ["Ga", 0.8333, 0.6667, 0.1089], ["Ga", 0.8333, 0.1667, 0.1089], ["N", 0.1667, 0.6667, 0.1224], ["N", 0.3333, 1.0, 0.1224], ["N", 0.1667, 0.1667, 0.1224], ["N", 0.3333, 0.5, 0.1224], ["N", 0.5, 0.8333, 0.1224], ["N", 0.5, 0.3333, 0.1224], ["N", 0.6667, 0.6667, 0.1224], ["N", 0.8333, 1.0, 0.1224], ["N", 0.6667, 0.1667, 0.1224], ["N", 0.8333, 0.5, 0.1224], ["N", 0.0, 0.8333, 0.1224], ["N", 1.0, 0.3333, 0.1224], ["Ga", 0.1667, 0.6667, 0.1634], ["Ga", 0.3333, 1.0, 0.1634], ["Ga", 0.1667, 0.1667, 0.1634], ["Ga", 0.3333, 0.5, 0.1634], ["Ga", 0.5, 0.8333, 0.1634], ["Ga", 0.5, 0.3333, 0.1634], ["Ga", 0.6667, 0.6667, 0.1634], ["Ga", 0.8333, 1.0, 0.1634], ["Ga", 0.6667, 0.1667, 0.1634], ["Ga", 0.8333, 0.5, 0.1634], ["Ga", 0.0, 0.8333, 0.1634], ["Ga", 1.0, 0.3333, 0.1634], ["N", 0.0, 0.5, 0.1768], ["N", 0.1667, 0.8333, 0.1768], ["N", 0.0, 0.0, 0.1768], ["N", 0.1667, 0.3333, 0.1768], ["N", 0.3333, 0.6667, 0.1768], ["N", 0.3333, 0.1667, 0.1768], ["N", 0.5, 0.5, 0.1768], ["N", 0.6667, 0.8333, 0.1768], ["N", 0.5, 0.0, 0.1768], ["N", 0.6667, 0.3333, 0.1768], ["N", 0.8333, 0.6667, 0.1768], ["N", 0.8333, 0.1667, 0.1768], ["Ga", 0.0, 0.5, 0.2179], ["Ga", 0.1667, 0.8333, 0.2179], ["Ga", 0.0, 0.0, 0.2179], ["Ga", 0.1667, 0.3333, 0.2179], ["Ga", 0.3333, 0.6667, 0.2179], ["Ga", 0.3333, 0.1667, 0.2179], ["Ga", 0.5, 0.5, 0.2179], ["Ga", 0.6667, 0.8333, 0.2179], ["Ga", 0.5, 0.0, 0.2179], ["Ga", 0.6667, 0.3333, 0.2179], ["Ga", 0.8333, 0.6667, 0.2179], ["Ga", 0.8333, 0.1667, 0.2179], ["N", 0.1667, 0.6667, 0.2313], ["N", 0.3333, 1.0, 0.2313], ["N", 0.1667, 0.1667, 0.2313], ["N", 0.3333, 0.5, 0.2313], ["N", 0.5, 0.8333, 0.2313], ["N", 0.5, 0.3333, 0.2313], ["N", 0.6667, 0.6667, 0.2313], ["N", 0.8333, 1.0, 0.2313], ["N", 0.6667, 0.1667, 0.2313], ["N", 0.8333, 0.5, 0.2313], ["N", 0.0, 0.8333, 0.2313], ["N", 1.0, 0.3333, 0.2313], ["H", 0.3333, 1.0, 0.2527], ["H", 0.1667, 0.1667, 0.2527], ["H", 0.3333, 0.5, 0.2527], ["H", 0.5, 0.8333, 0.2527], ["H", 0.6667, 0.6667, 0.2527], ["H", 0.6667, 0.1667, 0.2527], ["H", 0.8333, 0.5, 0.2527], ["H", 0.0, 0.8333, 0.2527], ["H", 1.0, 0.3333, 0.2527], ["Si", 0.7078, 0.4668, 0.8368], ["Si", 0.7814, 0.0097, 0.691], ["O", 0.0208, 0.4336, 0.8089], ["Si", 0.0193, 0.7389, 0.6407], ["N", 0.9106, 0.5192, 0.7654], ["N", 0.8101, 0.8868, 0.6805], ["Mg", 0.092, 0.5168, 0.6527], ["Si", 0.7404, 0.7572, 0.7678], ["O", 0.0823, 0.219, 0.8133], ["O", 0.8105, 0.6745, 0.9639], ["N", 0.2329, 0.6459, 0.8372], ["O", 0.4601, 0.8435, 0.8667], ["O", 0.0363, 0.6141, 0.626], ["O", 0.9163, 0.3605, 0.6336], ["Si", 0.0174, 0.225, 0.8431], ["O", 0.3215, 0.6783, 0.9637], ["Si", 0.157, 0.3436, 0.6863], ["Si", 0.3629, 0.8022, 0.9415], ["N", 0.7714, 0.4243, 0.9597], ["O", 0.7548, 0.3619, 0.9034], ["O", 0.6073, 0.3102, 0.7516], ["Si", 0.7332, 0.753, 0.8635], ["Si", 0.7682, 0.3548, 0.7625], ["O", 0.377, 0.0072, 0.668], ["N", 0.4238, 0.9648, 0.958], ["O", 0.3401, 0.1407, 0.7233], ["O", 0.7318, 0.8309, 0.8352], ["O", 0.8653, 0.2075, 0.8369], ["O", 0.1049, 0.2316, 0.9479], ["O", 0.4387, 0.3903, 0.8773], ["O", 0.5903, 0.9607, 0.67], ["N", 0.1177, 0.0528, 0.9086], ["O", 0.111, 0.4365, 0.7454], ["N", 0.3296, 0.426, 0.6734], ["Si", 0.2267, 0.0149, 0.8881], ["O", 0.478, 0.8069, 0.9197], ["Si", 0.8026, 0.2291, 0.6502], ["O", 0.8613, 0.7055, 0.6293], ["N", 0.6893, 0.7728, 0.7352], ["N", 0.7119, 0.5849, 0.8608], ["Si", 0.0806, 0.5717, 0.7513], ["N", 0.745, 0.9144, 0.7795], ["Si", 0.3484, 0.4681, 0.6395], ["O", 0.5192, 0.3787, 0.7049], ["Si", 0.743, 0.1815, 0.7144], ["O", 0.8983, 0.0912, 0.912], ["N", 0.1513, 0.2346, 0.7136], ["Si", 0.1306, 0.0957, 0.9433], ["Si", 0.2351, 0.324, 0.801], ["O", 0.6453, 0.7644, 0.959], ["O", 0.1008, 0.9334, 0.7125], ["N", 0.9506, 0.613, 0.9208], ["N", 0.5835, 0.163, 0.7061], ["O", 0.0192, 0.9732, 0.963], ["Si", 0.6714, 0.3855, 0.9298], ["O", 0.7377, 0.5221, 0.8044], ["O", 0.8764, 0.7419, 0.7701], ["Si", 0.6362, 0.8062, 0.8067], ["Si", 0.4609, 0.7342, 0.8896], ["Si", 0.1964, 0.1029, 0.7053], ["O", 0.4919, 0.845, 0.752], ["O", 0.6417, 0.8214, 0.6254], ["Si", 0.1793, 0.5361, 0.8661], ["O", 0.5166, 0.4915, 0.9661], ["N", 0.1358, 0.8466, 0.8783], ["Si", 0.9268, 0.4569, 0.9059], ["Si", 0.4052, 0.283, 0.8505], ["O", 0.0879, 0.6807, 0.7256], ["Si", 0.4599, 0.4904, 0.7004], ["Si", 0.8992, 0.5947, 0.9539], ["Si", 0.5816, 0.5318, 0.887], ["O", 0.0326, 0.6551, 0.9751], ["N", 0.1598, 0.8845, 0.6279], ["N", 0.491, 0.8113, 0.8101], ["Mg", 0.689, 0.7003, 0.6486], ["N", 0.5985, 0.6561, 0.7882], ["Si", 0.2161, 0.3668, 0.7401], ["O", 0.1211, 0.3727, 0.8588], ["Si", 0.4051, 0.088, 0.9404], ["Si", 0.9658, 0.0223, 0.8917], ["Si", 0.8613, 0.331, 0.8191], ["Si", 0.5097, 0.2518, 0.7228], ["Si", 0.7391, 0.7442, 0.7036], ["O", 0.7663, 0.0924, 0.628], ["N", 0.8245, 0.1811, 0.683], ["O", 0.3555, 0.0462, 0.9089], ["O", 0.841, 0.1643, 0.9605], ["Si", 0.3907, 0.8111, 0.8355], ["O", 0.8204, 0.4144, 0.8415], ["O", 0.2883, 0.1272, 0.9571], ["N", 0.6386, 0.5227, 0.9203], ["N", 0.3746, 0.4976, 0.7299], ["Si", 0.1258, 0.1625, 0.6443], ["O", 0.5388, 0.2405, 0.9396], ["O", 0.3114, 0.589, 0.8873], ["Mg", 0.1409, 0.7995, 0.8379], ["O", 0.2761, 0.4885, 0.7995], ["O", 0.485, 0.9447, 0.6219], ["Si", 0.0998, 0.7142, 0.9005], ["N", 0.2001, 0.1009, 0.6676], ["O", 0.2288, 0.2853, 0.7681], ["O", 0.8616, 0.8605, 0.8837], ["O", 0.6432, 0.2087, 0.6512], ["O", 0.8251, 0.2978, 0.7371], ["O", 0.5596, 0.32, 0.8403], ["O", 0.0066, 0.1011, 0.862], ["O", 0.2978, 0.1261, 0.862], ["Si", 0.2759, 0.0294, 0.6462], ["O", 0.0168, 0.0521, 0.6229], ["Si", 0.8902, 0.6267, 0.7892], ["Si", 0.9516, 0.2132, 0.9358], ["O", 0.503, 0.5241, 0.6258], ["N", 0.2066, 0.6639, 0.7761], ["Si", 0.0243, 0.7629, 0.7075], ["O", 0.3682, 0.1508, 0.6238], ["N", 0.5998, 0.6265, 0.6854], ["O", 0.3299, 0.9063, 0.8222], ["O", 0.756, 0.2732, 0.7922], ["O", 0.3416, 0.3121, 0.8224], ["N", 0.5831, 0.6879, 0.8837], ["Si", 0.6563, 0.9009, 0.748], ["Mg", 0.4255, 0.6322, 0.7641], ["Mg", 0.3781, 0.8598, 0.7822], ["N", 0.7328, 0.0283, 0.7237], ["O", 0.2822, 0.5669, 0.628], ["O", 0.9783, 0.3589, 0.922], ["O", 0.2363, 0.31, 0.6235], ["N", 0.0546, 0.5576, 0.8822], ["O", 0.1086, 0.456, 0.6883], ["Si", 0.1791, 0.5636, 0.8048], ["O", 0.057, 0.236, 0.6614], ["O", 0.0391, 0.7275, 0.6741], ["Si", 0.6439, 0.6214, 0.9504], ["Si", 0.5404, 0.0877, 0.6741], ["Si", 0.6138, 0.9431, 0.6362], ["O", 0.8577, 0.6984, 0.7107], ["O", 0.2259, 0.767, 0.9233], ["O", 0.0029, 0.7034, 0.8123]]}, "structure_after_r2scan": {"lattice_angstrom": [[9.567, 5.524, 0.0], [-9.567, 5.524, 0.0], [0.0, 0.0, 47.686]], "sites_fractional": [["Ga", 0.9968, 0.5032, 0.5945], ["Ga", 0.1739, 0.8428, 0.5903], ["Ga", 0.0057, 0.0034, 0.5876], ["Ga", 0.1734, 0.3294, 0.5865], ["Ga", 0.3275, 0.657, 0.5897], ["Ga", 0.3374, 0.1652, 0.5869], ["Ga", 0.5041, 0.504, 0.5873], ["Ga", 0.6644, 0.8316, 0.5866], ["Ga", 0.496, 0.9931, 0.5849], ["Ga", 0.6661, 0.3312, 0.5837], ["Ga", 0.8401, 0.6751, 0.5899], ["Ga", 0.8358, 0.1629, 0.5891], ["N", 0.1668, 0.6674, 0.5767], ["N", 0.3358, 0.9999, 0.5729], ["N", 0.1725, 0.1655, 0.5729], ["N", 0.3358, 0.4986, 0.5738], ["N", 0.495, 0.8223, 0.5737], ["N", 0.5034, 0.3369, 0.5746], ["N", 0.673, 0.6689, 0.5753], ["N", 0.8333, 0.9986, 0.5747], ["N", 0.6696, 0.1659, 0.5751], ["N", 0.834, 0.5019, 0.5774], ["N", 0.0029, 0.8355, 0.5748], ["N", 0.0031, 0.3348, 0.5778], ["Ga", 0.1674, 0.6674, 0.5354], ["Ga", 0.3321, 0.9989, 0.5331], ["Ga", 0.1672, 0.1663, 0.533], ["Ga", 0.3335, 0.5007, 0.5334], ["Ga", 0.4983, 0.8302, 0.5334], ["Ga", 0.4991, 0.3337, 0.5332], ["Ga", 0.6683, 0.6673, 0.5339], ["Ga", 0.8337, 0.9999, 0.5338], ["Ga", 0.6673, 0.1657, 0.5333], ["Ga", 0.8359, 0.5023, 0.5344], ["Ga", 0.0011, 0.834, 0.5342], ["Ga", 0.0007, 0.3346, 0.5351], ["N", 0.0, 0.5, 0.5205], ["N", 0.1667, 0.8333, 0.5205], ["N", 0.0, 0.0, 0.5205], ["N", 0.1667, 0.3333, 0.5205], ["N", 0.3333, 0.6667, 0.5205], ["N", 0.3333, 0.1667, 0.5205], ["N", 0.5, 0.5, 0.5205], ["N", 0.6667, 0.8333, 0.5205], ["N", 0.5, 0.0, 0.5205], ["N", 0.6667, 0.3333, 0.5205], ["N", 0.8333, 0.6667, 0.5205], ["N", 0.8333, 0.1667, 0.5205], ["Ga", 0.0, 0.5, 0.4795], ["Ga", 0.1667, 0.8333, 0.4795], ["Ga", 0.0, 0.0, 0.4795], ["Ga", 0.1667, 0.3333, 0.4795], ["Ga", 0.3333, 0.6667, 0.4795], ["Ga", 0.3333, 0.1667, 0.4795], ["Ga", 0.5, 0.5, 0.4795], ["Ga", 0.6667, 0.8333, 0.4795], ["Ga", 0.5, 0.0, 0.4795], ["Ga", 0.6667, 0.3333, 0.4795], ["Ga", 0.8333, 0.6667, 0.4795], ["Ga", 0.8333, 0.1667, 0.4795], ["N", 0.1667, 0.6667, 0.466], ["N", 0.3333, 1.0, 0.466], ["N", 0.1667, 0.1667, 0.466], ["N", 0.3333, 0.5, 0.466], ["N", 0.5, 0.8333, 0.466], ["N", 0.5, 0.3333, 0.466], ["N", 0.6667, 0.6667, 0.466], ["N", 0.8333, 1.0, 0.466], ["N", 0.6667, 0.1667, 0.466], ["N", 0.8333, 0.5, 0.466], ["N", 0.0, 0.8333, 0.466], ["N", 1.0, 0.3333, 0.466], ["Ga", 0.1667, 0.6667, 0.425], ["Ga", 0.3333, 1.0, 0.425], ["Ga", 0.1667, 0.1667, 0.425], ["Ga", 0.3333, 0.5, 0.425], ["Ga", 0.5, 0.8333, 0.425], ["Ga", 0.5, 0.3333, 0.425], ["Ga", 0.6667, 0.6667, 0.425], ["Ga", 0.8333, 1.0, 0.425], ["Ga", 0.6667, 0.1667, 0.425], ["Ga", 0.8333, 0.5, 0.425], ["Ga", 0.0, 0.8333, 0.425], ["Ga", 1.0, 0.3333, 0.425], ["N", 0.0, 0.5, 0.4116], ["N", 0.1667, 0.8333, 0.4116], ["N", 0.0, 0.0, 0.4116], ["N", 0.1667, 0.3333, 0.4116], ["N", 0.3333, 0.6667, 0.4116], ["N", 0.3333, 0.1667, 0.4116], ["N", 0.5, 0.5, 0.4116], ["N", 0.6667, 0.8333, 0.4116], ["N", 0.5, 0.0, 0.4116], ["N", 0.6667, 0.3333, 0.4116], ["N", 0.8333, 0.6667, 0.4116], ["N", 0.8333, 0.1667, 0.4116], ["Ga", 0.0, 0.5, 0.3705], ["Ga", 0.1667, 0.8333, 0.3705], ["Ga", 0.0, 0.0, 0.3705], ["Ga", 0.1667, 0.3333, 0.3705], ["Ga", 0.3333, 0.6667, 0.3705], ["Ga", 0.3333, 0.1667, 0.3705], ["Ga", 0.5, 0.5, 0.3705], ["Ga", 0.6667, 0.8333, 0.3705], ["Ga", 0.5, 0.0, 0.3705], ["Ga", 0.6667, 0.3333, 0.3705], ["Ga", 0.8333, 0.6667, 0.3705], ["Ga", 0.8333, 0.1667, 0.3705], ["N", 0.1667, 0.6667, 0.3571], ["N", 0.3333, 1.0, 0.3571], ["N", 0.1667, 0.1667, 0.3571], ["N", 0.3333, 0.5, 0.3571], ["N", 0.5, 0.8333, 0.3571], ["N", 0.5, 0.3333, 0.3571], ["N", 0.6667, 0.6667, 0.3571], ["N", 0.8333, 1.0, 0.3571], ["N", 0.6667, 0.1667, 0.3571], ["N", 0.8333, 0.5, 0.3571], ["N", 0.0, 0.8333, 0.3571], ["N", 1.0, 0.3333, 0.3571], ["H", 0.3333, 1.0, 0.3357], ["H", 0.1667, 0.1667, 0.3357], ["H", 0.3333, 0.5, 0.3357], ["H", 0.5, 0.8333, 0.3357], ["H", 0.6667, 0.6667, 0.3357], ["H", 0.6667, 0.1667, 0.3357], ["H", 0.8333, 0.5, 0.3357], ["H", 0.0, 0.8333, 0.3357], ["H", 1.0, 0.3333, 0.3357], ["Ga", 0.0035, 0.5165, 0.0034], ["Ga", 0.1534, 0.8178, 0.0021], ["Ga", 0.9954, 0.9955, 0.9998], ["Ga", 0.1614, 0.3324, 0.0018], ["Ga", 0.3355, 0.6699, 0.0007], ["Ga", 0.3279, 0.163, 1.0], ["Ga", 0.497, 0.4957, 0.003], ["Ga", 0.6616, 0.8253, 0.9965], ["Ga", 0.4898, 0.9965, 0.9963], ["Ga", 0.6803, 0.3468, 0.9955], ["Ga", 0.8273, 0.6695, 0.005], ["Ga", 0.8277, 0.165, 0.9984], ["N", 0.1751, 0.6685, 0.0172], ["N", 0.3222, 0.9943, 0.0126], ["N", 0.1637, 0.1677, 0.0128], ["N", 0.3282, 0.4974, 0.0131], ["N", 0.5042, 0.8388, 0.012], ["N", 0.5002, 0.3258, 0.0122], ["N", 0.6603, 0.6665, 0.0157], ["N", 0.8287, 0.9969, 0.0116], ["N", 0.6608, 0.168, 0.0102], ["N", 0.8317, 0.5033, 0.0161], ["N", 0.9972, 0.8345, 0.0152], ["N", 0.9971, 0.3386, 0.0117], ["Ga", 0.1683, 0.6674, 0.0564], ["Ga", 0.3326, 0.9991, 0.054], ["Ga", 0.1666, 0.1663, 0.0546], ["Ga", 0.3326, 0.5004, 0.0547], ["Ga", 0.5019, 0.8353, 0.0533], ["Ga", 0.5013, 0.3315, 0.0537], ["Ga", 0.6658, 0.668, 0.0556], ["Ga", 0.8315, 0.9984, 0.0533], ["Ga", 0.6648, 0.167, 0.0525], ["Ga", 0.8318, 0.4992, 0.0558], ["Ga", 0.0004, 0.834, 0.0555], ["Ga", 0.999, 0.3337, 0.0543], ["N", 0.0, 0.5, 0.0679], ["N", 0.1667, 0.8333, 0.0679], ["N", 0.0, 0.0, 0.0679], ["N", 0.1667, 0.3333, 0.0679], ["N", 0.3333, 0.6667, 0.0679], ["N", 0.3333, 0.1667, 0.0679], ["N", 0.5, 0.5, 0.0679], ["N", 0.6667, 0.8333, 0.0679], ["N", 0.5, 0.0, 0.0679], ["N", 0.6667, 0.3333, 0.0679], ["N", 0.8333, 0.6667, 0.0679], ["N", 0.8333, 0.1667, 0.0679], ["Ga", 0.0, 0.5, 0.1089], ["Ga", 0.1667, 0.8333, 0.1089], ["Ga", 0.0, 0.0, 0.1089], ["Ga", 0.1667, 0.3333, 0.1089], ["Ga", 0.3333, 0.6667, 0.1089], ["Ga", 0.3333, 0.1667, 0.1089], ["Ga", 0.5, 0.5, 0.1089], ["Ga", 0.6667, 0.8333, 0.1089], ["Ga", 0.5, 0.0, 0.1089], ["Ga", 0.6667, 0.3333, 0.1089], ["Ga", 0.8333, 0.6667, 0.1089], ["Ga", 0.8333, 0.1667, 0.1089], ["N", 0.1667, 0.6667, 0.1224], ["N", 0.3333, 1.0, 0.1224], ["N", 0.1667, 0.1667, 0.1224], ["N", 0.3333, 0.5, 0.1224], ["N", 0.5, 0.8333, 0.1224], ["N", 0.5, 0.3333, 0.1224], ["N", 0.6667, 0.6667, 0.1224], ["N", 0.8333, 1.0, 0.1224], ["N", 0.6667, 0.1667, 0.1224], ["N", 0.8333, 0.5, 0.1224], ["N", 0.0, 0.8333, 0.1224], ["N", 1.0, 0.3333, 0.1224], ["Ga", 0.1667, 0.6667, 0.1634], ["Ga", 0.3333, 1.0, 0.1634], ["Ga", 0.1667, 0.1667, 0.1634], ["Ga", 0.3333, 0.5, 0.1634], ["Ga", 0.5, 0.8333, 0.1634], ["Ga", 0.5, 0.3333, 0.1634], ["Ga", 0.6667, 0.6667, 0.1634], ["Ga", 0.8333, 1.0, 0.1634], ["Ga", 0.6667, 0.1667, 0.1634], ["Ga", 0.8333, 0.5, 0.1634], ["Ga", 0.0, 0.8333, 0.1634], ["Ga", 1.0, 0.3333, 0.1634], ["N", 0.0, 0.5, 0.1768], ["N", 0.1667, 0.8333, 0.1768], ["N", 0.0, 0.0, 0.1768], ["N", 0.1667, 0.3333, 0.1768], ["N", 0.3333, 0.6667, 0.1768], ["N", 0.3333, 0.1667, 0.1768], ["N", 0.5, 0.5, 0.1768], ["N", 0.6667, 0.8333, 0.1768], ["N", 0.5, 0.0, 0.1768], ["N", 0.6667, 0.3333, 0.1768], ["N", 0.8333, 0.6667, 0.1768], ["N", 0.8333, 0.1667, 0.1768], ["Ga", 0.0, 0.5, 0.2179], ["Ga", 0.1667, 0.8333, 0.2179], ["Ga", 0.0, 0.0, 0.2179], ["Ga", 0.1667, 0.3333, 0.2179], ["Ga", 0.3333, 0.6667, 0.2179], ["Ga", 0.3333, 0.1667, 0.2179], ["Ga", 0.5, 0.5, 0.2179], ["Ga", 0.6667, 0.8333, 0.2179], ["Ga", 0.5, 0.0, 0.2179], ["Ga", 0.6667, 0.3333, 0.2179], ["Ga", 0.8333, 0.6667, 0.2179], ["Ga", 0.8333, 0.1667, 0.2179], ["N", 0.1667, 0.6667, 0.2313], ["N", 0.3333, 1.0, 0.2313], ["N", 0.1667, 0.1667, 0.2313], ["N", 0.3333, 0.5, 0.2313], ["N", 0.5, 0.8333, 0.2313], ["N", 0.5, 0.3333, 0.2313], ["N", 0.6667, 0.6667, 0.2313], ["N", 0.8333, 1.0, 0.2313], ["N", 0.6667, 0.1667, 0.2313], ["N", 0.8333, 0.5, 0.2313], ["N", 0.0, 0.8333, 0.2313], ["N", 1.0, 0.3333, 0.2313], ["H", 0.3333, 1.0, 0.2527], ["H", 0.1667, 0.1667, 0.2527], ["H", 0.3333, 0.5, 0.2527], ["H", 0.5, 0.8333, 0.2527], ["H", 0.6667, 0.6667, 0.2527], ["H", 0.6667, 0.1667, 0.2527], ["H", 0.8333, 0.5, 0.2527], ["H", 0.0, 0.8333, 0.2527], ["H", 1.0, 0.3333, 0.2527], ["Si", 0.7125, 0.4797, 0.8365], ["Si", 0.8191, 0.0461, 0.6945], ["O", 0.0284, 0.45, 0.8087], ["Si", 0.0221, 0.7547, 0.6414], ["N", 0.9193, 0.5421, 0.766], ["N", 0.8265, 0.9144, 0.6818], ["Mg", 0.1013, 0.5375, 0.6529], ["Si", 0.7499, 0.7812, 0.7688], ["O", 0.0903, 0.2327, 0.8135], ["O", 0.8091, 0.6788, 0.9644], ["N", 0.2372, 0.6611, 0.8379], ["O", 0.4616, 0.8541, 0.8682], ["O", 0.0378, 0.629, 0.6266], ["O", 0.9223, 0.3743, 0.6322], ["Si", 0.0198, 0.2379, 0.8425], ["O", 0.3155, 0.6821, 0.9638], ["Si", 0.1663, 0.3651, 0.6865], ["Si", 0.3598, 0.8069, 0.9416], ["N", 0.7731, 0.4313, 0.96], ["O", 0.7586, 0.3677, 0.9039], ["O", 0.6134, 0.3319, 0.7514], ["Si", 0.7366, 0.7642, 0.8644], ["Si", 0.7763, 0.3796, 0.7618], ["O", 0.3817, 0.0261, 0.6682], ["N", 0.4206, 0.9691, 0.9584], ["O", 0.3488, 0.1653, 0.7226], ["O", 0.7353, 0.8433, 0.8364], ["O", 0.8688, 0.2205, 0.8353], ["O", 0.1051, 0.2394, 0.9505], ["O", 0.4412, 0.4002, 0.8773], ["O", 0.5877, 0.9766, 0.6699], ["N", 0.1225, 0.0685, 0.9086], ["O", 0.1177, 0.4566, 0.7458], ["N", 0.3382, 0.445, 0.6736], ["Si", 0.2301, 0.0272, 0.8879], ["O", 0.4769, 0.8117, 0.9207], ["Si", 0.8085, 0.2441, 0.6499], ["O", 0.8635, 0.7192, 0.6295], ["N", 0.7033, 0.8033, 0.7361], ["N", 0.7151, 0.5959, 0.8611], ["Si", 0.0888, 0.5929, 0.752], ["N", 0.7542, 0.9362, 0.7814], ["Si", 0.354, 0.4818, 0.6397], ["O", 0.5309, 0.4028, 0.7043], ["Si", 0.7512, 0.2059, 0.7142], ["O", 0.903, 0.1029, 0.913], ["N", 0.1554, 0.2533, 0.7136], ["Si", 0.1325, 0.1043, 0.9434], ["Si", 0.2423, 0.3408, 0.8011], ["O", 0.6441, 0.7676, 0.9591], ["O", 0.1098, 0.9537, 0.7133], ["N", 0.9505, 0.6211, 0.921], ["N", 0.59, 0.1826, 0.7058], ["O", 0.0217, 0.9784, 0.9626], ["Si", 0.6731, 0.3901, 0.9299], ["O", 0.7395, 0.5365, 0.8042], ["O", 0.8841, 0.7635, 0.7713], ["Si", 0.6423, 0.8249, 0.8079], ["Si", 0.4623, 0.7423, 0.8902], ["Si", 0.2027, 0.1226, 0.7054], ["O", 0.5077, 0.8773, 0.753], ["O", 0.6472, 0.8357, 0.6262], ["Si", 0.1824, 0.5482, 0.8661], ["O", 0.5148, 0.4956, 0.966], ["N", 0.1374, 0.8585, 0.8788], ["Si", 0.9308, 0.4666, 0.9062], ["Si", 0.4101, 0.2947, 0.8503], ["O", 0.0955, 0.7013, 0.726], ["Si", 0.4695, 0.5134, 0.7007], ["Si", 0.8995, 0.6019, 0.9538], ["Si", 0.5843, 0.5407, 0.8869], ["O", 0.0313, 0.66, 0.9755], ["N", 0.1619, 0.8995, 0.6279], ["N", 0.499, 0.8322, 0.8117], ["Mg", 0.6966, 0.7178, 0.6495], ["N", 0.6054, 0.6783, 0.7882], ["Si", 0.2224, 0.3869, 0.7405], ["O", 0.1218, 0.3842, 0.8589], ["Si", 0.4062, 0.0944, 0.9405], ["Si", 0.9686, 0.0351, 0.8918], ["Si", 0.8678, 0.3468, 0.8179], ["Si", 0.5187, 0.2749, 0.7223], ["Si", 0.7487, 0.7702, 0.7046], ["O", 0.7701, 0.1052, 0.6283], ["N", 0.8327, 0.2014, 0.6828], ["O", 0.3587, 0.0581, 0.909], ["O", 0.8404, 0.1724, 0.9609], ["Si", 0.3958, 0.8275, 0.8366], ["O", 0.8252, 0.4272, 0.8408], ["O", 0.29, 0.1351, 0.9573], ["N", 0.6391, 0.5262, 0.9205], ["N", 0.3808, 0.5167, 0.7299], ["Si", 0.1292, 0.1784, 0.6447], ["O", 0.543, 0.245, 0.941], ["O", 0.3129, 0.5973, 0.8877], ["Mg", 0.146, 0.8147, 0.8381], ["O", 0.2832, 0.5048, 0.8006], ["O", 0.489, 0.9545, 0.6217], ["Si", 0.0997, 0.7244, 0.9004], ["N", 0.203, 0.1161, 0.6675], ["O", 0.2358, 0.3043, 0.7682], ["O", 0.8642, 0.8722, 0.885], ["O", 0.6505, 0.2262, 0.6509], ["O", 0.8338, 0.3333, 0.7347], ["O", 0.5652, 0.3316, 0.8407], ["O", 0.0049, 0.1137, 0.8622], ["O", 0.3016, 0.138, 0.8619], ["Si", 0.2794, 0.0446, 0.6465], ["O", 0.0185, 0.0716, 0.6228], ["Si", 0.8943, 0.6454, 0.7901], ["Si", 0.9537, 0.2239, 0.9366], ["O", 0.5078, 0.5374, 0.6256], ["N", 0.2159, 0.6833, 0.7767], ["Si", 0.0305, 0.7828, 0.7084], ["O", 0.3735, 0.1632, 0.6236], ["N", 0.6081, 0.6538, 0.6864], ["O", 0.335, 0.9236, 0.8239], ["O", 0.7649, 0.2915, 0.7905], ["O", 0.3489, 0.3265, 0.8222], ["N", 0.5865, 0.6976, 0.885], ["Si", 0.6722, 0.9317, 0.7498], ["Mg", 0.4377, 0.6569, 0.7634], ["Mg", 0.3881, 0.8809, 0.7835], ["N", 0.7564, 0.0628, 0.7258], ["O", 0.2848, 0.5778, 0.6277], ["O", 0.9837, 0.3712, 0.9234], ["O", 0.2424, 0.3231, 0.6236], ["N", 0.0575, 0.5677, 0.8828], ["O", 0.1168, 0.4766, 0.6883], ["Si", 0.1871, 0.5807, 0.8052], ["O", 0.0652, 0.2574, 0.6614], ["O", 0.0434, 0.7479, 0.6746], ["Si", 0.6424, 0.6247, 0.95], ["Si", 0.5454, 0.1037, 0.674], ["Si", 0.6172, 0.9566, 0.6374], ["O", 0.8644, 0.7196, 0.7114], ["O", 0.2239, 0.777, 0.9238], ["O", 0.0013, 0.7175, 0.8143]]}, "definitions": "The barrier for holes is the channel's valence edge less the insulator's, and that for electrons is the insulator's conduction edge less the channel's. By our own rule, the glass's valence edge passes over one filled level for every 20 anions, which in oxides usually puts it 0.2 to 0.7 eV under the highest, and with nitrogen can put it further. Its conduction edge passes over up to as many empty levels that are spread over fewer than ten atoms.", "run_times": ["r²SCAN and HSE06 on the channel's crystal (4 atoms): 11 s on 16 vCPUs (Intel Xeon).", "melt, quench and vibrations of the glass with PET-MAD, 6 runs (127 atoms): 2,541 to 2,855 s each on 4 vCPUs (AMD EPYC).", "r²SCAN relaxation of the glass in the DFT code, 6 runs (127 atoms): 111 to 355 s each on 16 vCPUs (AMD EPYC, Intel Xeon).", "levels of the glass in the DFT code, once with HSE06 and twice with dielectric-dependent PBE0, 6 runs (127 atoms): 191 to 591 s each on 16 vCPUs (AMD EPYC, Intel Xeon).", "melt and quench of the insulator on the channel with PET-MAD, 10 runs (306 atoms): 880 to 1,679 s each on 16 vCPUs (AMD EPYC, Intel Xeon).", "r²SCAN relaxation of the stack in the DFT code, 10 runs (396 atoms): 346 to 1,397 s each on 16 vCPUs (AMD EPYC, Intel Xeon)."]}